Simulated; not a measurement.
{"what": "The least recoil energy that knocks SiF₂ off a surface, as in sputtering and in the ion step of plasma atomic layer etching", "surface": "Si(100)-(2×1), with one H on each dimer atom, then modified (added HF: 2 in the cell, or 1.7 per nm²)", "kick": "It's given to the group SiF₂, led by its Si, along the outward normal. All its atoms get the same velocity, whereas a real collision usually hits one. Of a recoil of the Si alone, only 43% would be the motion of the group as a whole, so its threshold could be quite different.", "series": "Other records change the material, its ending, the modifier, its coverage, the kicked atoms or the angle.", "method": "Born–Oppenheimer molecular dynamics in plane-wave PAW DFT, with r²SCAN in VASP, a cutoff of 400 eV and no dipole correction. It has a shifted 2×2 mesh, Gaussian smearing of 0.08 eV, whose free energy it follows, and the PAW files F, H and Si.", "search": "The kicked atoms are given one common velocity, and the rest start still, at 0 K. Velocity Verlet moves them on VASP's forces, with no thermostat and a time step that keeps each move under about 0.1 Å. As bonds stretch, the electrons are solved again from spin-polarised starts, and a lower state is taken. A trial near the threshold then goes back to about where that state became the lower. The energy that it still gains is added to the outward motion of the kicked atoms and their ligands. A trial ends once the leading atom has turned back, or has come clear, with whatever it carries, by 2.5 Å more than the covalent radii's sum and at least 4 Å, or by 0.8 Å less once it's over the whole slab and pulled by under 0.2 eV/Å. One that does neither in 1.6 ps or 700 steps, or that nears the slab's next image, counts as not leaving. One that is clear counts as leaving if it has energy to spare. That is its kinetic energy along the normal, less the binding that remains and the numerical drift of the total energy, of which a hot molecule, or one with atoms that weren't kicked, is charged only its rise's share. The binding comes from the slab and the fragment calculated apart, each neutral and as it stands. Kicks are tried until one that takes it off and one that doesn't lie within 6%. That assumes that a stronger kick never does less, which can fail where the atom runs into others or can take them with it. Where that seemed likely, a weaker kick was tried too.", "limits": "This is one site and one direction, and counts only the first flight. What leaves is taken to be neutral, and the electrons stay in their lowest state that was found. Their total spin is free to change, which a real flight may be too quick for, and would then cost more. There are no vibrations, which would spread the threshold, and no spin–orbit coupling, which would lower it for a heavy open-shell atom. It isn't the ion energy at which sputtering begins, since an ion passes on only part of its energy, and that has to be turned outwards.", "check_against_measurements": "Three thresholds in r²SCAN were checked against electron-beam damage. A threshold's largest part is the energy to free an atom, which was checked by 24 elements' cohesive energies, without zero-point or spin–orbit terms. In r²SCAN those are a mean of 0.36 eV (6%) off, and the differences between elements 0.51 eV (25%), of which 94% have the right sign. The three thresholds meet the marks that were set beforehand, but those differences miss theirs, of 20%, so a comparison between elemental solids is rough. Si's own cohesive energy is 4.67 eV, 0.2% over its sublimation enthalpy at 298 K (CODATA, 1989). Its bonds to other elements weren't checked.", "slab": "F₂H₂₆Si₅₆, over 118 Å². The slab was cut from the bulk crystal, with 7 atomic layers and an H-capped back. The lowest 2 layers and their H are held. Of the surface before its modification: This is the flat monohydride, whereas a wafer that was last cleaned in HF is rougher and richer in H. The modified layer is the lowest, in r²SCAN+rVV10 in our DFT code, of those that learned potentials proposed after 4,621 trial structures. A plasma leaves a layer that is less ordered, and often thicker. Its lattice is r²SCAN+rVV10's, from our DFT code. Its free atoms were relaxed in r²SCAN in VASP, to a largest force of 0.04 eV/Å.", "threshold_in_r²SCAN": {"eV": 5.71, "between_eV": [5.703, 5.86], "found": "where the spare energy vanishes, by interpolation", "the_Si_leaves_just_above_it_as": "SiF₂", "ratio_to_the_frozen_removal_energy": 1.56}, "the_kicked_atoms": {"about": "In r²SCAN, before the kick. Bonds are judged by distance, up to 1.25 times the covalent radii's sum, but none is counted between a compound's cations, and only one for an H on a non-metal. Bader's charges scatter by about 0.1 e between like atoms, and divide a bond between the host's own atoms unreliably.", "kicked_mass_Da": 66.1, "depth_of_the_Si_under_the_highest_atom_Å": 1.38, "bonds_to_the_rest_Å": {"Si–Si": [2.34, 2.34]}, "bonds_within_the_group_Å": {"Si–F": [1.6, 1.61]}, "Bader_charges_e": {"the_kicked_Si": 1.41, "the_whole_group": -0.3, "mean_of_the_atoms_that_hold_it": {"Si": 0.02}}, "the_slab's_gap_on_these_k_points_eV": 1.77}, "frozen_removal_energy": {"about": "The energy to take the kicked atoms far away with every atom frozen, theirs and the slab's, as single points on the r²SCAN structure. The slab and the free atoms are each neutral, and each the lowest that a few starting spins led to. The other methods start from r²SCAN's electronic states, and only rVV10 has long-range dispersion. Nothing relaxes, so it's more than a desorption energy.", "eV": {"r²SCAN": 3.65, "r²SCAN+rVV10": 3.88, "PBEsol": 3.5, "RPBE": 2.83, "HSE06": 3.57}, "the_methods": "agree that it costs energy", "spread_eV": 1.05, "spread_%_of_r²SCAN's": 28.7, "moments_in_r²SCAN_μB": {"free SiF₂": 0, "the slab that is left": 0.0}}, "trials_in_r²SCAN": [{"kick_eV": 5.406, "outcome": "the Si turned back", "after_fs": 120, "steps_calculated": 80, "highest_rise_of_the_group's_centre_Å": 1.91, "gained_by_changes_of_spin_state_eV": 0.03, "drift_of_the_total_energy_%_of_the_kick": 0.6}, {"kick_eV": 5.703, "outcome": "SiF₂ comes clear, but would fall back", "after_fs": 534, "steps_calculated": 409, "highest_rise_of_the_group's_centre_Å": 3.27, "kinetic_energy_along_the_normal_eV": 0.05, "binding_that_remains_eV": 0.05, "spare_eV": 0.0, "gained_by_changes_of_spin_state_eV": 0.16, "drift_of_the_total_energy_%_of_the_kick": 0.4}, {"kick_eV": 5.86, "outcome": "SiF₂ leaves", "after_fs": 244, "steps_calculated": 203, "highest_rise_of_the_group's_centre_Å": 3.34, "kinetic_energy_along_the_normal_eV": 0.19, "binding_that_remains_eV": 0.04, "spare_eV": 0.14, "gained_by_changes_of_spin_state_eV": 0.12, "drift_of_the_total_energy_%_of_the_kick": 0.0}, {"kick_eV": 6.757, "outcome": "SiF₂ leaves", "after_fs": 102, "steps_calculated": 91, "highest_rise_of_the_group's_centre_Å": 2.87, "kinetic_energy_along_the_normal_eV": 1.6, "binding_that_remains_eV": 0.04, "spare_eV": 1.52, "gained_by_changes_of_spin_state_eV": 0.14, "drift_of_the_total_energy_%_of_the_kick": 0.5}], "the_slowest_flight_that_left": {"about": "In r²SCAN, after the kick of 5.86 eV. The rise, the kinetic energy and the pull are along the normal, for the centre of mass of the kicked atoms with any ligands that hung on them, less any that have broken away. Their moment is that within the PAW spheres, which hold only part of it.", "columns": ["fs", "rise_Å", "kinetic_energy_eV", "the_cell's_potential_energy_eV", "pull_back_eV_per_Å", "moment_μB"], "rows": [[13.3, 0.53, 4.97, 0.83, 2.89, 0.0], [26.8, 1.01, 3.43, 2.05, 3.44, 0.0], [46.3, 1.53, 1.66, 3.57, 3.23, 0.0], [77.8, 2.01, 0.41, 4.75, 1.44, 0.01], [136.3, 2.51, 0.21, 4.53, -0.07, 0.0], [200.8, 3.01, 0.21, 4.73, 0.05, 0.0]], "hardest_pull_eV_per_Å": 3.46, "at_a_rise_of_Å": 1.1, "as_SiF₂_comes_clear": {"angle_from_the_normal_deg": 8, "kinetic_energy_of_its_sideways_motion_eV": 0.0, "kinetic_energy_of_its_rotation_and_vibration_eV": 0.09, "kinetic_energy_of_the_slab_eV": 0.94, "largest_move_of_an_atom_of_the_slab_Å": 0.86}}, "tests_of_the_method": {"The frozen removal energy in r²SCAN on a Γ-centred 3×3 mesh": {"eV": 3.65, "difference_eV": 0.0, "difference_%": -0.1}, "The whole search in r²SCAN in a cell of twice the area, which may have fewer k-points": {"eV": 5.31, "difference_eV": -0.4, "difference_%": -7.0, "between_eV": [5.168, 5.452]}}, "structure": {"about": "In Å, with atoms counted from 0.", "cell": [[10.872, 0.0, 0.0], [0.0, 10.872, 0.0], [0.0, 0.0, 24.4]], "symbols": ["Si", "Si", "Si", "Si", "Si", "Si", "Si", "Si", "Si", "Si", "Si", "Si", "Si", "Si", "Si", "Si", "H", "H", "H", "H", "H", "H", "H", "H", "H", "H", "H", "H", "H", "H", "H", "H", "Si", "Si", "Si", "Si", "Si", "Si", "Si", "Si", "Si", "Si", "Si", "Si", "Si", "Si", "Si", "Si", "Si", "Si", "Si", "Si", "Si", "Si", "Si", "Si", "Si", "Si", "Si", "Si", "Si", "Si", "Si", "Si", "Si", "Si", "Si", "Si", "Si", "Si", "Si", "Si", "H", "H", "H", "F", "H", "H", "H", "H", "H", "H", "H", "F"], "positions": [[5.436, 5.436, 2.928], [8.154, 8.154, 2.928], [5.436, 0.0, 2.928], [8.154, 2.718, 2.928], [0.0, 5.436, 2.928], [2.718, 8.154, 2.928], [0.0, 0.0, 2.928], [2.718, 2.718, 2.928], [9.513, 6.795, 4.287], [1.359, 9.513, 4.287], [9.513, 1.359, 4.287], [1.359, 4.077, 4.287], [4.077, 6.795, 4.287], [6.795, 9.513, 4.287], [4.077, 1.359, 4.287], [6.795, 4.077, 4.287], [4.63, 4.63, 2.006], [6.242, 6.242, 2.006], [7.348, 7.348, 2.006], [8.959, 8.959, 2.006], [4.632, 10.068, 2.0], [6.239, 0.804, 2.0], [7.35, 1.914, 2.0], [8.957, 3.522, 2.0], [0.804, 6.239, 2.0], [10.068, 4.632, 2.0], [3.522, 8.957, 2.0], [1.914, 7.35, 2.0], [0.806, 0.806, 2.006], [10.066, 10.066, 2.006], [1.912, 1.912, 2.006], [3.524, 3.524, 2.006], [8.171, 5.432, 5.646], [0.002, 8.136, 5.646], [8.136, 0.005, 5.644], [10.857, 2.721, 5.641], [2.713, 5.451, 5.637], [5.432, 8.172, 5.646], [2.721, 10.856, 5.641], [5.451, 2.716, 5.64], [1.362, 6.79, 7.034], [4.074, 9.515, 7.037], [1.332, 1.331, 6.962], [4.1, 4.105, 6.957], [6.826, 6.825, 6.969], [9.481, 9.486, 6.968], [6.794, 1.363, 7.034], [9.515, 4.074, 7.037], [0.033, 5.402, 8.412], [2.719, 8.147, 8.41], [-0.047, -0.047, 8.303], [2.717, 2.719, 8.23], [5.474, 5.487, 8.297], [8.148, 8.162, 8.385], [5.414, 0.028, 8.409], [8.163, 2.71, 8.416], [4.11, 6.753, 9.73], [6.779, 9.526, 9.748], [4.001, 1.435, 9.703], [6.726, 4.09, 9.706], [9.547, 6.812, 9.726], [1.332, 9.554, 9.715], [9.563, 1.321, 9.735], [1.436, 3.99, 9.718], [3.218, 4.929, 10.935], [5.253, 8.314, 11.059], [2.219, 0.504, 10.921], [4.914, 3.218, 10.938], [8.244, 5.329, 10.982], [11.008, 8.063, 11.071], [8.045, 10.998, 11.067], [0.517, 2.202, 10.944], [4.22, 9.298, 11.49], [8.702, 10.299, 12.2], [0.206, 2.536, 12.358], [7.543, 6.057, 12.229], [7.098, 11.992, 11.648], [10.296, 8.732, 12.188], [2.853, 5.278, 12.336], [5.28, 2.852, 12.335], [5.853, 7.747, 12.287], [2.588, 0.152, 12.321], [11.989, 7.113, 11.665], [9.246, 4.279, 11.686]], "held_atoms": [0, 1, 2, 3, 4, 5, 6, 7, 8, 9, 10, 11, 12, 13, 14, 15, 16, 17, 18, 19, 20, 21, 22, 23, 24, 25, 26, 27, 28, 29, 30, 31], "kicked_atoms": [68, 75, 83], "direction_of_the_kick": [0, 0, 1], "moves_of_over_0.2_Å_by_the_end_of_the_trial_at_5.86_eV": {"Si 52": [-0.08, 0.08, -0.23], "Si 53": [-0.09, 0.02, -0.2], "Si 59": [-0.04, 0.01, -0.45], "Si 60": [-0.02, 0.0, -0.49], "Si 65": [0.34, -0.32, -0.08], "Si 67": [0.22, 0.06, -0.16], "Si 68": [0.02, -0.08, 3.33], "Si 69": [-0.18, -0.15, -0.28], "H 72": [0.47, -0.45, 0.31], "F 75": [-0.22, 0.35, 2.67], "H 77": [-0.31, -0.24, -0.31], "H 78": [0.22, -0.01, 0.0], "H 79": [0.4, 0.18, -0.19], "H 80": [0.55, -0.56, -0.35], "H 81": [-0.06, 0.11, 0.16], "H 82": [-0.27, -0.2, -0.22], "F 83": [-0.33, 0.56, 4.03]}}, "run_times": ["r²SCAN relaxation in VASP, 2 runs (84 to 168 atoms): 225 to 480 s each on 32 vCPUs (AMD EPYC, Intel Xeon).", "single point in VASP (r²SCAN), 9 runs (81 to 165 atoms): 58 to 895 s each on 32 vCPUs (AMD EPYC, Intel Xeon).", "single points of a free atom or molecule in VASP, in several spin states (r²SCAN), 6 runs (3 atoms): 34 to 75 s each on 16 vCPUs (AMD EPYC, Intel Xeon).", "a leg of a r²SCAN trajectory in VASP, 18 runs (84 to 168 atoms): 1,125 to 6,210 s each on 32 vCPUs (AMD EPYC, Intel Xeon).", "single points in VASP (r²SCAN, r²SCAN+rVV10, PBEsol, RPBE), 2 runs (81 to 84 atoms): 108 to 335 s each on 32 vCPUs (Intel Xeon).", "single points of a free atom or molecule in VASP, in several spin states (r²SCAN, r²SCAN+rVV10, PBEsol, RPBE) (3 atoms): 83 s on 16 vCPUs (Intel Xeon).", "r²SCAN single point in VASP, with Bader's charges by critic2 (84 atoms): 102 s on 32 vCPUs (AMD EPYC).", "single points in VASP (r²SCAN, HSE06), 2 runs (81 to 84 atoms): 555 to 948 s each on 32 vCPUs (AMD EPYC, Intel Xeon).", "single points of a free atom or molecule in VASP, in several spin states (r²SCAN, HSE06) (3 atoms): 80 s on 16 vCPUs (Intel Xeon)."]}